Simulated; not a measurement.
{"material": "amorphous Al₀.₅B₀.₅O₀.₃₃N₀.₇₈ on GaN", "family": "amorphous insulators on GaN and silicon carbide", "design": {"channel": "GaN", "host": "Al", "guest": "B", "share": 0.5, "nitrogen": 0.7}, "what": "one cell of amorphous Al₀.₅B₀.₅O₀.₃₃N₀.₇₈", "formula": "Al33B33N52O21", "method": "Quenched from the melt with the learned potential PET-MAD, which also gave the vibrations, and relaxed with its cell in r²SCAN (our DFT code). The gap with vibrations is from one snapshot, so its difference from the gap at rest is noisy. A gap is at Γ. It passes over one filled level for every 20 anions, and up to as many empty ones that are spread over fewer than ten atoms. The optical permittivity is from r²SCAN in VASP.", "check_against_measurements": {"summary": "Barriers for holes were compared with 18 photoemission values from three groups, mostly of simple oxides on GaN. A change of insulator within one group's values was 0.63 eV off, against 1.03 eV for predicting no change, but among the metal oxides alone it was hardly better than predicting no change. Barriers for electrons failed the same check (1.6 eV off, no better than no change), and oxynitrides, the interface's own dipole and the other properties are unchecked.", "properties": {"barrier for holes": {"bar": "missed, with an error in a change of 0.63 eV, where 0.5 was allowed and predicting no change gives 1.03", "least_change_taken_as_resolved": "0.65 eV"}}, "failed": {"barrier for electrons": "an error in a change of 1.63 eV, against a bar of 0.50 and 1.60 for predicting no change"}}, "known_limit": "Against 12 measured cases on GaN and SiC, ten of this method's conduction edges were within about 0.8 eV, as often high as low. MgO's was about 3 eV too low, and that of an oxide of Al and Ti 1.5 eV too high. So a change in the barrier for electrons between insulators was no better than predicting none.", "caveats": ["By our own rule, a cell is partly crystallised if its cations' strongest Bragg peak is over half a perfect crystal's. Glassy ones have 0.15 to 0.4 of it, and some lie between.", "The hybrid's gaps of these glasses can miss those of real films by about 2 eV either way. Silica's is 9.9 eV against a measured 8.9 (Afanas'ev and Stesmans, 2000), and MgO's barriers on GaN are 2.3 eV for holes and 0.1 for electrons, against a measured 1.2 and 2.8 (Supardan and colleagues, 2019)."], "quench_ps": 14.1, "partly_crystallised": false, "density_g_cm3": 2.654, "optical_permittivity_zz": 3.533, "gap_ev": {"r2scan": 3.687, "hse06": 4.563, "dielectric_dependent_pbe0": 5.586, "dielectric_dependent_pbe0_with_vibrations": 5.375}, "cations": {"Al": {"anions_around": 4.394, "median_bond_angstrom": 1.883}, "B": {"anions_around": 3.03, "median_bond_angstrom": 1.453}}, "largest_force_left_ev_angstrom": 0.039, "structure_from_learned_potential": {"lattice_angstrom": [[11.329, 0.0, 0.0], [0.0, 11.329, 0.0], [0.0, 0.0, 11.329]], "sites_fractional": [["O", 0.6947, 0.6349, 0.2869], ["N", 0.3756, 0.6991, 0.6798], ["B", 0.8031, 0.1643, 0.0308], ["B", 0.6639, 0.349, 0.8175], ["Al", 0.6567, 0.7361, 0.4045], ["B", 0.7336, 0.4208, 0.3929], ["N", 0.2101, 0.8548, 0.7324], ["Al", 0.8128, 0.1847, 0.4726], ["Al", 0.5339, 0.8559, 0.1717], ["N", 0.2999, 0.3454, 0.849], ["O", 0.0476, 0.1056, 0.1776], ["N", 0.0929, 0.0369, 0.6572], ["N", 0.9853, 0.3779, 0.0208], ["Al", 0.343, 0.2249, 0.5605], ["O", 0.7802, 0.8733, 0.3819], ["B", 0.7866, 0.2643, 0.2355], ["N", 0.5341, 0.7396, 0.511], ["N", 0.6485, 0.1904, 0.4781], ["B", 0.4261, 0.5955, 0.7473], ["B", 0.4838, 0.6752, 0.6057], ["Al", 0.8632, 0.3898, 0.6582], ["N", 0.1553, 0.4229, 0.4445], ["O", 0.7145, 0.4316, 0.8866], ["B", 0.1213, 0.9049, 0.6568], ["N", 0.9294, 0.7387, 0.2985], ["Al", 0.546, 0.3109, 0.3797], ["N", 0.186, 0.2387, 0.6156], ["O", 0.0304, 0.6549, 0.9967], ["N", 0.6245, 0.4433, 0.4529], ["B", 0.3251, 0.8078, 0.0091], ["Al", 0.0959, 0.4061, 0.2985], ["N", 0.0274, 0.635, 0.6324], ["B", 0.1022, 0.7367, 0.0448], ["O", 0.982, 0.0243, 0.3684], ["Al", 0.5036, 0.6308, 0.9751], ["N", 0.6952, 0.0932, 0.0409], ["N", 0.3489, 0.8596, 0.4461], ["Al", 0.2979, 0.7148, 0.4107], ["O", 0.401, 0.3182, 0.4537], ["Al", 0.553, 0.9507, 0.6586], ["Al", 0.5812, 0.0701, 0.3933], ["N", 0.3624, 0.4284, 0.0494], ["O", 0.9146, 0.2812, 0.5449], ["O", 0.8477, 0.0432, 0.5549], ["N", 0.0955, 0.236, 0.8686], ["N", 0.3444, 0.9171, 0.9486], ["Al", 0.1918, 0.889, 0.8863], ["Al", 0.8645, 0.5722, 0.2635], ["O", 0.8817, 0.1419, 0.944], ["B", 0.3329, 0.8154, 0.7142], ["Al", 0.0332, 0.9727, 0.0982], ["Al", 0.0035, 0.0935, 0.85], ["N", 0.4192, 0.7482, 0.086], ["B", 0.3634, 0.9724, 0.4995], ["N", 0.2941, 0.0684, 0.543], ["B", 0.6904, 0.7949, 0.9776], ["B", 0.2637, 0.3708, 0.107], ["Al", 0.2059, 0.5444, 0.5265], ["O", 0.4821, 0.159, 0.3094], ["Al", 0.0966, 0.6765, 0.2929], ["N", 0.5649, 0.5217, 0.0879], ["N", 0.2632, 0.685, 0.2515], ["O", 0.6727, 0.0366, 0.2581], ["B", 0.4803, 0.8443, 0.4476], ["B", 0.0657, 0.5251, 0.6812], ["N", 0.8403, 0.4901, 0.4028], ["N", 0.657, 0.0759, 0.7233], ["N", 0.4824, 0.066, 0.8921], ["B", 0.8539, 0.7756, 0.3938], ["B", 0.2272, 0.2493, 0.9197], ["Al", 0.6315, 0.1088, 0.8862], ["Al", 0.6998, 0.4579, 0.0342], ["O", 0.4561, 0.2225, 0.6716], ["N", 0.4655, 0.4313, 0.2574], ["B", 0.0742, 0.7223, 0.5531], ["Al", 0.0773, 0.2943, 0.4982], ["O", 0.0769, 0.9837, 0.9457], ["B", 0.6449, 0.7816, 0.7872], ["N", 0.0709, 0.2344, 0.3394], ["B", 0.0734, 0.3009, 0.9786], ["Al", 0.7812, 0.9843, 0.6851], ["B", 0.4247, 0.1002, 0.2172], ["Al", 0.6411, 0.4801, 0.6109], ["O", 0.8835, 0.7561, 0.7877], ["N", 0.6738, 0.8253, 0.1003], ["N", 0.5015, 0.0181, 0.1415], ["N", 0.0317, 0.5396, 0.2298], ["B", 0.9509, 0.8171, 0.2011], ["Al", 0.6074, 0.5074, 0.2638], ["Al", 0.8734, 0.6794, 0.657], ["B", 0.4584, 0.4541, 0.131], ["N", 0.0457, 0.8465, 0.5723], ["N", 0.8325, 0.4962, 0.1134], ["N", 0.4093, 0.5507, 0.8681], ["B", 0.1897, 0.1065, 0.609], ["B", 0.3391, 0.7057, 0.17], ["B", 0.8794, 0.3736, 0.0813], ["O", 0.5834, 0.2679, 0.8696], ["Al", 0.3289, 0.426, 0.3592], ["N", 0.3114, 0.1113, 0.1704], ["Al", 0.6132, 0.2076, 0.6372], ["N", 0.0059, 0.4229, 0.7217], ["N", 0.5224, 0.5684, 0.6678], ["B", 0.8241, 0.5719, 0.4977], ["B", 0.8686, 0.856, 0.8462], ["N", 0.7071, 0.3496, 0.2864], ["N", 0.7976, 0.5371, 0.6189], ["N", 0.2392, 0.3669, 0.2292], ["N", 0.1439, 0.6847, 0.4536], ["O", 0.2955, 0.1463, 0.9129], ["B", 0.3554, 0.4451, 0.9157], ["N", 0.8175, 0.7021, 0.4902], ["Al", 0.3761, 0.0604, 0.0258], ["N", 0.8057, 0.271, 0.1055], ["O", 0.5432, 0.8285, 0.3244], ["B", 0.4249, 0.9594, 0.8543], ["Al", 0.9948, 0.9901, 0.5234], ["N", 0.696, 0.3384, 0.6943], ["N", 0.0642, 0.8113, 0.1455], ["N", 0.8813, 0.9217, 0.1594], ["Al", 0.8273, 0.0021, 0.2944], ["B", 0.7895, 0.8795, 0.0784], ["B", 0.6267, 0.0557, 0.1404], ["N", 0.2116, 0.7635, 0.9918], ["N", 0.1867, 0.2915, 0.04], ["N", 0.505, 0.9732, 0.4998], ["N", 0.4256, 0.9034, 0.7435], ["O", 0.3427, 0.5653, 0.4469], ["O", 0.1918, 0.5022, 0.6777], ["O", 0.8975, 0.9665, 0.7903], ["N", 0.8029, 0.8551, 0.9543], ["Al", 0.9932, 0.5309, 0.0716], ["N", 0.6823, 0.846, 0.6971], ["Al", 0.1825, 0.2038, 0.2057], ["Al", 0.1525, 0.3457, 0.7434], ["Al", 0.4205, 0.2153, 0.8275], ["N", 0.8522, 0.1724, 0.3058], ["B", 0.9901, 0.1421, 0.2989], ["N", 0.616, 0.7316, 0.8949]]}, "structure_after_r2scan": {"lattice_angstrom": [[11.404, 0.048, -0.021], [0.048, 11.342, 0.038], [-0.021, 0.038, 11.182]], "sites_fractional": [["O", 0.6902, 0.6369, 0.2871], ["N", 0.3736, 0.6972, 0.6769], ["B", 0.8032, 0.167, 0.025], ["B", 0.6611, 0.3479, 0.8204], ["Al", 0.6561, 0.7391, 0.4035], ["B", 0.7349, 0.4208, 0.3902], ["N", 0.2114, 0.8559, 0.7321], ["Al", 0.8115, 0.1864, 0.4718], ["Al", 0.5333, 0.8576, 0.1697], ["N", 0.3003, 0.3463, 0.8486], ["O", 0.0478, 0.107, 0.1759], ["N", 0.0912, 0.0378, 0.66], ["N", 0.9875, 0.3781, 0.0158], ["Al", 0.3414, 0.2236, 0.5618], ["O", 0.7801, 0.873, 0.3819], ["B", 0.7861, 0.2662, 0.2314], ["N", 0.5344, 0.7408, 0.5111], ["N", 0.648, 0.193, 0.4771], ["B", 0.4263, 0.5948, 0.7466], ["B", 0.4834, 0.6748, 0.6046], ["Al", 0.8631, 0.3884, 0.6617], ["N", 0.1554, 0.4228, 0.4467], ["O", 0.7095, 0.4279, 0.8925], ["B", 0.1201, 0.9046, 0.6573], ["N", 0.9258, 0.7361, 0.2954], ["Al", 0.5444, 0.3133, 0.3803], ["N", 0.1855, 0.2378, 0.6164], ["O", 0.0344, 0.6551, 0.995], ["N", 0.6263, 0.4448, 0.451], ["B", 0.3262, 0.8066, 0.0097], ["Al", 0.0979, 0.4052, 0.2985], ["N", 0.0264, 0.6352, 0.6323], ["B", 0.1044, 0.7363, 0.0451], ["O", 0.9814, 0.0246, 0.3679], ["Al", 0.5084, 0.6276, 0.9755], ["N", 0.6977, 0.0943, 0.0404], ["N", 0.3485, 0.8605, 0.4462], ["Al", 0.2958, 0.7163, 0.4111], ["O", 0.4013, 0.3186, 0.4577], ["Al", 0.5538, 0.9485, 0.6598], ["Al", 0.5807, 0.0728, 0.3935], ["N", 0.3625, 0.4279, 0.0513], ["O", 0.913, 0.2795, 0.548], ["O", 0.8461, 0.0442, 0.5536], ["N", 0.0981, 0.2341, 0.8683], ["N", 0.344, 0.9171, 0.9497], ["Al", 0.1929, 0.8907, 0.8876], ["Al", 0.868, 0.5696, 0.2614], ["O", 0.8789, 0.1457, 0.9341], ["B", 0.3337, 0.8144, 0.7128], ["Al", 0.0323, 0.9735, 0.0988], ["Al", 0.0055, 0.0937, 0.8451], ["N", 0.4222, 0.7469, 0.0865], ["B", 0.3629, 0.9728, 0.4992], ["N", 0.2925, 0.0677, 0.5441], ["B", 0.6924, 0.7939, 0.978], ["B", 0.2646, 0.3703, 0.1085], ["Al", 0.2029, 0.5464, 0.5276], ["O", 0.4834, 0.1638, 0.3079], ["Al", 0.0961, 0.6761, 0.2908], ["N", 0.5649, 0.5183, 0.0913], ["N", 0.2626, 0.6855, 0.2497], ["O", 0.6736, 0.039, 0.2599], ["B", 0.4796, 0.8457, 0.4471], ["B", 0.0641, 0.5253, 0.6826], ["N", 0.841, 0.4884, 0.4023], ["N", 0.6563, 0.0736, 0.722], ["N", 0.4834, 0.0627, 0.8909], ["B", 0.8525, 0.7738, 0.3926], ["B", 0.2289, 0.2493, 0.92], ["Al", 0.6307, 0.1069, 0.8846], ["Al", 0.6995, 0.4475, 0.0442], ["O", 0.4556, 0.2191, 0.6721], ["N", 0.4637, 0.4323, 0.2619], ["B", 0.0718, 0.7238, 0.5532], ["Al", 0.0749, 0.2954, 0.4999], ["O", 0.0769, 0.9837, 0.9452], ["B", 0.6468, 0.7759, 0.7856], ["N", 0.0686, 0.2355, 0.3401], ["B", 0.0755, 0.3002, 0.978], ["Al", 0.7807, 0.9819, 0.6842], ["B", 0.4253, 0.1025, 0.2173], ["Al", 0.6423, 0.4806, 0.6111], ["O", 0.8834, 0.755, 0.7868], ["N", 0.6734, 0.8304, 0.0995], ["N", 0.5034, 0.0213, 0.1414], ["N", 0.0347, 0.5387, 0.2284], ["B", 0.95, 0.8166, 0.1995], ["Al", 0.6027, 0.5113, 0.2701], ["Al", 0.8727, 0.6777, 0.6564], ["B", 0.4579, 0.4536, 0.1339], ["N", 0.0441, 0.8479, 0.5728], ["N", 0.8362, 0.4971, 0.1102], ["N", 0.41, 0.5505, 0.869], ["B", 0.1886, 0.1061, 0.6104], ["B", 0.3409, 0.7045, 0.1699], ["B", 0.8824, 0.3752, 0.076], ["O", 0.5799, 0.266, 0.8705], ["Al", 0.327, 0.4261, 0.3631], ["N", 0.3113, 0.1094, 0.1728], ["Al", 0.6117, 0.2074, 0.6376], ["N", 0.0062, 0.4221, 0.722], ["N", 0.5242, 0.5689, 0.6687], ["B", 0.8238, 0.5697, 0.4975], ["B", 0.8696, 0.8546, 0.846], ["N", 0.7084, 0.3517, 0.2825], ["N", 0.7982, 0.5355, 0.6203], ["N", 0.2408, 0.3651, 0.2319], ["N", 0.1419, 0.6871, 0.453], ["O", 0.2988, 0.1477, 0.9144], ["B", 0.3565, 0.445, 0.9162], ["N", 0.8175, 0.6999, 0.4898], ["Al", 0.3773, 0.0597, 0.0266], ["N", 0.8045, 0.2753, 0.0993], ["O", 0.5411, 0.8314, 0.324], ["B", 0.4248, 0.9577, 0.8541], ["Al", 0.9931, 0.992, 0.5247], ["N", 0.6948, 0.3372, 0.696], ["N", 0.0633, 0.8114, 0.1456], ["N", 0.8813, 0.924, 0.1587], ["Al", 0.8274, 0.0034, 0.2957], ["B", 0.7884, 0.8841, 0.0774], ["B", 0.6284, 0.0573, 0.1406], ["N", 0.2138, 0.7641, 0.9948], ["N", 0.188, 0.2917, 0.0411], ["N", 0.5043, 0.9748, 0.5], ["N", 0.4266, 0.8996, 0.7434], ["O", 0.3393, 0.5662, 0.4487], ["O", 0.1899, 0.5022, 0.6799], ["O", 0.8982, 0.9646, 0.7887], ["N", 0.804, 0.8539, 0.9543], ["Al", 0.9947, 0.5305, 0.0685], ["N", 0.6831, 0.8443, 0.6967], ["Al", 0.1827, 0.2034, 0.2074], ["Al", 0.154, 0.3467, 0.7433], ["Al", 0.4215, 0.2152, 0.8292], ["N", 0.852, 0.1744, 0.3027], ["B", 0.9897, 0.1434, 0.2977], ["N", 0.6191, 0.7282, 0.8963]]}, "run_times": ["r²SCAN and HSE06 on the channel's crystal in our DFT code (4 atoms): 11 s on 16 vCPUs (Intel Xeon).", "melt, quench and vibrations of the glass with PET-MAD, 6 runs (139 atoms): 1,760 to 4,435 s each on 4 vCPUs (AMD EPYC, Intel Xeon).", "r²SCAN relaxation of the glass in our DFT code, 6 runs (139 atoms): 171 to 433 s each on 16 vCPUs (AMD EPYC, Intel Xeon).", "levels of the glass in our DFT code, once with HSE06 and twice with dielectric-dependent PBE0, 6 runs (139 atoms): 123 to 656 s each on 16 vCPUs (AMD EPYC, Intel Xeon).", "melt and quench of the insulator on the channel with PET-MAD, 10 runs (331 atoms): 2,403 to 5,247 s each on 16 vCPUs (AMD EPYC).", "r²SCAN relaxation of the stack in our DFT code, 10 runs (421 atoms): 452 to 1,083 s each on 16 vCPUs (AMD EPYC, Intel Xeon)."]}